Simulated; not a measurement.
{"formula": "BiAl2Se4", "space_group": "P4/nnc", "property": "point defect", "of": {"defect": "Sb on Se's site"}, "method": {"name": "r²SCAN+rVV10 supercell at one k-point, searched from several starting structures in PBEsol, corrected for its size, and set against HSE06's band edges", "program": "VASP 6.6.1, with our DFT code for the band edges and the permittivity, and pydefect 0.10.1 for the correction", "known_error": "Twenty-four acceptors' levels were 0.26 eV from measured ones on average, and mostly too deep; formation energies were 0.5 eV off for Schottky and Frenkel pairs, nearly all in halides, and a like calculation of neutral oxygen vacancies was 0.8 eV off."}, "notes": ["Charges from +3 to −1 were calculated, in a supercell of 56 atoms whose images lie 11.0 Å apart. There, at one mean-value k-point, away from Γ, VASP relaxed 16 defect structures with PBEsol, and then, with r²SCAN+rVV10, the best at each charge that the defect held. A relaxation stops, often at its first step in the second functional, once it is predicted to gain under 4 meV more in the first or 8 meV in the second, and that gain is counted. One that runs out of steps may have up to 50 meV left. The size correction (after Kumagai and Oba) uses a static permittivity of 8.7 to 17.3 by axis.", "Only the nearest neighbours are listed, so longer bonds may be left out.", "The remaining notes are on the crystal's structure and ground state.", "Without spin–orbit coupling, the gap in r²SCAN+rVV10 of a compound of Pb, Bi or Po can be far wider than the real one, as it is in PbTe and Bi₂Te₃.", "With spin–orbit coupling a gap in r²SCAN+rVV10 is usually too narrow, so it needn't be nearer the real one than the gap without."], "caution": "Some of these results are doubtful; see the notes after them.", "values": {"stable_charges": null, "transition_levels": null, "formation_energy_with_fermi_level_at_valence_band_top_eV": null, "formation_energy_with_fermi_level_in_mid_gap_eV": null}, "structure": {"origin_choice": 2, "cell": {"a": 7.793, "c": 12.445}, "sites": [["Bi", "4e", 0.25, 0.25, 0.1235], ["Al", "4c", 0.25, 0.75, 0.75], ["Al", "4d", 0.25, 0.75, 0], ["Se", "16k", 0.0785, 0.5893, 0.1253]], "relaxed_in": "r²SCAN+rVV10", "starting_structure": "a calculated one from the Materials Project"}, "ground_state": {"method": "r²SCAN+rVV10", "program": "our DFT code", "energy_above_hull_meV_per_atom": 0, "magnetic_order": "none"}, "notes_on_the_results": {"notes": ["The band edges are HSE06's, by our DFT code, 3.0 eV apart. Aligned by the mean electrostatic potential, HSE06's valence-band top lies 0.23 eV below r²SCAN+rVV10's, and its conduction-band bottom 0.13 eV above r²SCAN+rVV10's, whose gap is 2.66 eV with the supercell's settings. These values leave out spin–orbit coupling, which narrows the ground state's gap by 0.87 eV. Unless it is said below, a deep level stays put while those edges move, so its depth changes by that edge's shift.", "The defect's levels aren't settled, since at a charge of +3 the whole cell rearranged. Started from the same rearrangement, the perfect supercell gains nothing that matters in PBEsol, so the rearrangement is the defect's own, and reaches too far for this cell.", "The study goes on without counting those runs of the defect, so none of the numbers below is settled. As the Fermi level rises through the gap, the defect's charge goes from +3 to +2, then 0, then −1. (+3/+2) lies 0.39 eV above the valence-band top and 2.63 eV below the conduction-band bottom. (+2/0) isn't settled: it comes out 0.64 eV above the valence-band top and 2.38 eV below the conduction-band bottom, but would move towards the trapped hole's level by as much as that one is too deep, divided by its change of charge. The crossing (+2/−1) doesn't depend on that, and lies 0.80 eV above the valence-band top. (0/−1) lies 1.10 eV above the valence-band top and 1.92 eV below the conduction-band bottom: its hole traps itself on and around one Sb (one with 2 Al and 1 Bi neighbours). That comes from the closed shell's own orbital, counted from the band edge, which avoids the self-interaction that spreads such a carrier. This level moves with that edge, so HSE06's shift is no part of its depth. In our tests a carrier that spreads this far over its neighbours came out 0.2 to 0.3 eV too deep in a cell of the usual size. A missing state could only deepen the acceptor level.", "At a charge of −1, it has 2 Al at 2.61 Å and 1 Bi at 2.93 Å, where Se had 2 Al at 2.40 Å and 1 Bi at 2.96 Å, and lies 0.4 Å off the site. At a charge of +2, with one unpaired electron and 59% of the atoms' spin on one Sb and one Se, it has 1 Al at 2.68 Å, 1 Se at 2.72 Å and 1 Bi at 3.15 Å, where Se had 2 Al at 2.40 Å and 1 Bi at 2.96 Å (of which 1 Al is now 4.42 Å away), and lies 0.8 Å off the site, and one Al atom has moved 1.3 Å away from the defect's site. At a charge of +3, it has 1 Se at 2.66 Å, 1 Al at 2.69 Å and 1 Bi at 3.02 Å, where Se had 2 Al at 2.40 Å and 1 Bi at 2.96 Å (of which 1 Al is now 4.39 Å away), and lies 0.8 Å off the site, and one Al atom has moved 1.3 Å away from the defect's site. At a charge of 0 the defect has the trapped hole. 34% of its orbital is on one Sb, with 19% on one Bi and 17% on one Se, up to 5.5 Å away. The Sb's 2 bonds to Al, of 2.61 Å, lengthen by 0.04 Å, and its bond to Bi, of 2.93 Å, lengthens by 0.08 Å.", "Formation energy, not settled: 1.26 eV with the Fermi level in mid-gap (−0.01 eV at the valence-band top and −0.25 eV at the conduction-band bottom), under the conditions of growth that favour the defect most, with chemical potentials, counted from the elements at 0 K, of 0.00 eV for Sb and −0.97 eV for Se, in equilibrium with solid Al₂Se₃ (structure by analogy) and solid BiSb from the Materials Project. Where the energy is below zero, the defect would form until it had moved the Fermi level.", "At a charge of 0 the defect can capture an electron from the conduction-band bottom, which frees 1.92 eV. Its luminescence isn't settled, since its levels aren't, so these numbers are only for information. The atoms then move, by 4.8 amu^½ Å in mass-weighted distance, and give 0.39 eV to phonons, so the emission peaks at 1.53 eV. Of that relaxation, 0.13 eV is the correction for the cell's size, mostly for the ions' polarisation beyond it. The motion and its forces are only those within the cell. By the forces that set off that motion, the phonons' mean energy is 26 meV, and so the Huang–Rhys factor is 15. That makes the band 0.23 eV wide at half its height in the cold, and 0.35 eV at 300 K. The two states' parabolas cross 1.5 eV up, which is the classical barrier to capture without light. Any error in HSE06's gap passes into these energies.", "At a charge of +3 at least one starting structure didn't settle, or rearranged the whole cell, and is left out.", "These further numbers aren't settled. Another state at a charge of +3 isn't counted, since the whole cell rearranged. If it is counted, then by r²SCAN+rVV10's own states, at +3, +2, +1, 0 and −1, without the trapped one, (+3/+2) lies 0.56 eV above the valence-band top.", "The remaining notes are on the crystal's structure and ground state.", "The ground state's band edges weren't searched for again with spin–orbit coupling, so its gap with that may be too wide."]}, "run_times": {"this_property": ["Our DFT code, r²SCAN single point (28 atoms, 18 k-points): 23 s on 4 vCPUs (AMD EPYC).", "Our DFT code, r²SCAN single point (28 atoms, 75 k-points): 14 s on 16 vCPUs (AMD EPYC).", "Our DFT code, r²SCAN single point with band energies, 6 runs (28 atoms, 18 k-points): from 11 s (bands at 8 k-points) to 19 s (bands at 30 k-points) on 16 vCPUs (AMD EPYC), summing to 1.7 min.", "Our DFT code, r²SCAN single point with band energies (28 atoms, 32 k-points, bands at 4 k-points): 33 s on 4 vCPUs (AMD EPYC).", "Our DFT code, HSE06 single point with band energies (28 atoms, 18 k-points, bands at 5 k-points): 3.6 min on 32 vCPUs (AMD EPYC).", "Our DFT code, r²SCAN DFPT Γ-point phonons, permittivity and Born charges with their ground state (28 atoms, 36 k-points, further k-points of its own for the field's response): 2.7 min on 16 vCPUs (AMD EPYC).", "pydefect, finite-size charge corrections, 45 runs: 2 to 5 s each on 4 vCPUs, summing to 2.6 min.", "Its runs, timed or not, include those on the perfect crystal, and any on an element, but not those behind its hull of competing phases."]}}